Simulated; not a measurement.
{"formula": "LaTiTeO6", "space_group": "P312", "property": "Bader charges", "method": {"name": "r²SCAN, with Bader's analysis of the density", "program": "our DFT code", "known_error": "In our tests on over 100 crystals, our DFT code's and VASP's mean charges of an element differed by 0.01 e in the median, and by about 0.3 e at most, in perchlorates, where our DFT code's match a calculation with all the electrons."}, "notes": ["A Bader charge is not an oxidation state: in a salt it's usually smaller, and in an alloy it also counts how the atoms share the space.", "Our own script averages the atoms' charges, and gives any maximum of the density on a bond between two like atoms of a non-metal or metalloid to those atoms.", "Electrons between the atoms, as in an electride, count as an atom's unless the density has a maximum there.", "The values leave out spin–orbit coupling.", "The remaining notes are on the crystal's structure and ground state.", "Without a U, r²SCAN can turn an insulating oxide or halide with moments into a metal.", "r²SCAN can give a metal moments that are too large, or that the real one lacks, and can choose the wrong order."], "structure": {"cell": {"a": 5.293, "c": 5.161}, "sites": [["La", "1a", 0, 0, 0], ["Ti", "1d", "1/3", "2/3", 0.5], ["Te", "1f", "2/3", "1/3", 0.5], ["O", "6l", 0.0039, 0.3735, 0.2879]], "relaxed_in": "r²SCAN", "starting_structure": "a calculated one from the Alexandria database"}, "values": {"mean_charges_e": {"La": 2.3, "Ti": 2.27, "Te": 2.98, "O": -1.26}, "mean_basin_volumes_Å3": {"La": 19.5, "Ti": 7.1, "Te": 10.4, "O": 14.7}}, "ground_state": {"method": "r²SCAN", "program": "our DFT code", "energy_above_hull_meV_per_atom": 112, "magnetic_order": "antiferromagnetic"}, "run_times": {"this_property": ["Our DFT code, r²SCAN single point with Bader charges (18 atoms, 500 k-points, spin-polarised): 37 s on 16 vCPUs (AMD EPYC)."]}}